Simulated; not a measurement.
{"formula": "Ag6OsF12", "space_group": "R-3", "property": "band gap", "method": {"name": "HSE06, without phonons or spin–orbit coupling", "program": "dft", "known_error": "In our one test on a magnet of a 4d or 5d metal HSE06's gap was about 2 eV wider than the measured one, and in 44 magnetic insulators of 3d metals it missed by 0.7 eV on average."}, "notes": ["Whether the gap is direct is judged in the zone of the magnetic cell, which is twice as large as the crystal's primitive cell and folds its bands.", "HSE06 with spin–orbit coupling isn't set up here for magnets.", "Spin–orbit coupling, which is left out, may change this gap.", "The remaining notes are on the crystal's structure and ground state.", "The ground state's band edges weren't searched for again with spin–orbit coupling, so its gap with that may be too wide. The ground state's two gaps alone don't show whether spin–orbit coupling has inverted the bands.", "The magnetic orders were compared without spin–orbit coupling, which is strong on Os, and can change which is lowest.", "r²SCAN can choose the wrong magnetic order, or give one to a crystal that really has none."], "structure": {"cell": {"a": 10.183, "c": 9.89}, "sites": [["Ag", "18f", 0.0307, 0.243, 0.6412], ["Os", "3a", 0, 0, 0], ["F", "18f", 0.014, 0.2274, 0.3936], ["F", "18f", 0.0572, 0.175, 0.8922]], "relaxed_in": "r²SCAN", "starting_structure": "a calculated one from the Alexandria database"}, "values": {"band_gap_eV": 0.22, "gap_type": "indirect, but nearly direct", "least_direct_gap_eV": 0.24, "band_gap_with_spin_orbit_eV": null}, "ground_state": {"method": "r²SCAN", "program": "dft", "energy_above_hull_meV_per_atom": 28, "band_gap_eV": 0.14, "band_gap_with_spin_orbit_eV": 0.08, "magnetic_order": "antiferromagnetic"}, "run_times": {"this_property": ["HSE06 single point with band energies, 3 runs (38 atoms, 16 k-points, spin-polarised): from 85 s to 1.9 min (both of those: bands at 2 k-points) on 32 vCPUs (Intel Xeon), summing to 4.8 min.", "PBEsol+U single point, 6 runs (38 atoms, 9 k-points, spin-polarised): 13 to 28 s each on 4 vCPUs (Intel Xeon), summing to 2.2 min.", "PBEsol+U search for the lowest filling of the orbitals (38 atoms, 9 k-points, spin-polarised, light settings): 22 s on 4 vCPUs (Intel Xeon).", "Together these used 2.7 vCPU-hours."]}}